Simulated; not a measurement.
{"formula": "Ag2CdSiSe2S2", "space_group": "C2", "property": "point defect", "of": {"defect": "F on Se's site"}, "method": {"name": "r²SCAN supercell at one k-point, searched from several starting structures in PBEsol, corrected for its size, and set against HSE06's band edges", "program": "VASP 6.6.1, with our DFT code for the band edges and the permittivity, and pydefect 0.10.1 for the correction"}, "notes": ["Charges from +1 to −1 were calculated, in a supercell of 48 atoms whose images lie 10.8 Å apart. There, at one mean-value k-point, away from Γ, VASP relaxed twelve defect structures with PBEsol, and then, with r²SCAN, the best at each charge that the defect held. A relaxation stops, often at its first step in the second functional, once it is predicted to gain under 4 meV more in the first or 8 meV in the second, and that gain is counted. One that runs out of steps may have up to 50 meV left. The size correction (after Kumagai and Oba) uses a static permittivity of 8.7 to 10.2 by axis.", "F₂ is taken as no richer than at 1000 K and 1 bar, and all else is at 0 K.", "Only the nearest neighbours are listed, so longer bonds may be left out.", "The remaining notes are on the crystal's structure and ground state.", "r²SCAN puts Cu's and Ag's filled d levels too high, so such a compound's gap is typically 0.6 to 1.1 eV too narrow, and can close."], "caution": "Some of these results are doubtful; see the notes after them.", "values": {"host_band_gap_eV": 1.72, "stable_charges": [1, -1], "transition_levels": [{"charges": "+1/-1", "above_valence_band_eV": 1.24, "below_conduction_band_eV": 0.48}], "formation_energy_with_fermi_level_at_valence_band_top_eV": {"+1": 0.17, "0": 1.61, "-1": 2.64}, "formation_energy_with_fermi_level_in_mid_gap_eV": 1.03, "growth_for_these_energies": {"favours_the_defect": "most", "chemical_potentials_from_elements_at_0_K_eV": {"F": -3.97, "Se": -0.45}, "in_equilibrium_with": ["the phases into which the crystal would decompose, in its place", "elemental Ag", "solid CdSe from the Materials Project", "solid SiS₂ from the Materials Project", "solid Ag₈SiSe₆ from Alexandria", "solid Ag₂CdSiS₄ (structure by analogy)", "solid SiF₄ from the Materials Project"]}, "capture_of_a_carrier": {"charge_before": -1, "captures": "hole", "zero_phonon_line_eV": 1.03, "relaxation_energy_eV": 0.3, "mean_phonon_energy_meV": 27, "huang_rhys_factor": 10.9, "classical_barrier_to_nonradiative_capture_eV": 0.45, "emission_peak_if_radiative_eV": 0.73, "emission_width_at_300_K_eV": 0.3}}, "structure": {"cell": {"a": 13.061, "b": 5.675, "c": 5.685, "beta": 115.06}, "sites": [["Ag", "4c", 0.2498, 0, 0.2875], ["Cd", "2a", 0, 0.5184, 0], ["Si", "2b", 0, 0.0255, 0.5], ["Se", "4c", 0.1207, 0.7959, 0.8344], ["S", "4c", 0.1065, 0.2337, 0.3819]], "relaxed_in": "r²SCAN", "starting_structure": "a calculated one from the Open Quantum Materials Database"}, "ground_state": {"method": "r²SCAN", "program": "our DFT code", "energy_above_hull_meV_per_atom": 33, "magnetic_order": "none"}, "notes_on_the_results": {"notes": ["Aligned by the mean electrostatic potential, HSE06's valence-band top lies 0.44 eV below r²SCAN's, and its conduction-band bottom 0.19 eV above r²SCAN's, whose gap is 1.09 eV with the supercell's settings. Unless it is said below, a deep level stays put while those edges move, so its depth changes by that edge's shift.", "The level (+1/−1) takes more than one electron at once (negative U), and there the charge 0 lies 0.21 eV higher.", "At a charge of +1, it has 1 Si at 1.61 Å, where Se had 1 Si at 2.29 Å, 2 Ag at 2.67 Å and 1 Cd at 2.67 Å (of which 2 Ag are now 3.77 to 3.83 Å away and 1 Cd is now 3.50 Å away), and lies 0.8 Å off the site. At a charge of −1, it has 1 Si at 1.61 Å, where Se had 1 Si at 2.29 Å, 2 Ag at 2.67 Å and 1 Cd at 2.67 Å (of which 2 Ag are now 2.93 to 2.98 Å away and 1 Cd is now 3.12 Å away), and lies 1.0 Å off the site, and 2 Ag atoms have moved 1.2 to 1.4 Å off their sites.", "These energies put the crystal 33 meV per atom above its competing phases of other formulas, so it is taken as level with them, which narrows the chemical potentials' range or fixes them.", "At a charge of −1 the defect can capture a hole from the valence-band top, which frees 1.03 eV. The atoms then move, by 3.8 amu^½ Å in mass-weighted distance, and give 0.30 eV to phonons, so the emission peaks at 0.73 eV. Of that relaxation, 0.08 eV is the correction for the cell's size, mostly for the ions' polarisation beyond it. The motion and its forces are only those within the cell. By the forces that set off that motion, the phonons' mean energy is 27 meV, and so the Huang–Rhys factor is 11. That makes the band 0.21 eV wide at half its height in the cold, and 0.30 eV at 300 K. The two states' parabolas cross 0.45 eV up, which is the classical barrier to capture without light. Any error in HSE06's gap passes into these energies. This capture is at the level (0/−1), 1.03 eV above the valence-band top and 0.69 eV below the conduction-band bottom. That isn't among the levels above, since the state at a charge of 0 misses being stable by 0.21 eV where it comes nearest. In that state, with one unpaired electron and 49% of the atoms' spin on two Ag and one Cd, it has 1 Si at 1.62 Å, where Se had 1 Si at 2.29 Å, 2 Ag at 2.67 Å and 1 Cd at 2.67 Å (of which 2 Ag are now 2.89 to 2.93 Å away and 1 Cd is now 3.24 Å away), and lies 0.9 Å off the site, and 2 Ag atoms have moved 1.2 to 1.4 Å off their sites. Stiff modes rule the phonons' mean energy, so the Huang–Rhys factor is a lower bound. In our tests in GaN, this method's emission peaks were 0.15 to 0.9 eV too low."], "on_the_method": {"known_error": "Twenty donors' levels were 0.15 eV from measured ones on average, but the seven deeper than 0.1 eV were 0.4 off and the worst 1.4; formation energies were 0.5 eV off for Schottky and Frenkel pairs, nearly all in halides, and a like calculation of neutral oxygen vacancies was 0.8 eV off."}}, "run_times": {"this_property": ["Our DFT code, r²SCAN single point (8 atoms, 48 k-points): 9 s on 4 vCPUs (Intel Xeon 6975P-C).", "Our DFT code, HSE06 single point with band energies (8 atoms, 75 k-points, bands at 2 k-points): 75 s on 16 vCPUs (AMD EPYC).", "Our DFT code, r²SCAN single point with band energies (8 atoms, 5×5×5 k-mesh, bands at 4 k-points): 21 s on 4 vCPUs (AMD EPYC).", "Our DFT code, r²SCAN DFPT Γ-point phonons, permittivity and Born charges with their ground state (8 atoms, 128 k-points, further k-points of its own for the field's response): 4.7 min on 16 vCPUs (Intel Xeon).", "pydefect, finite-size charge corrections, 12 runs: 2 to 3 s each on 4 vCPUs (AMD EPYC), summing to 33 s.", "Its runs, timed or not, include those on the perfect crystal, and any on an element, but not those behind its hull of competing phases."]}}